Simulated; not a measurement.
{"material": "amorphous Zr₂Al₂O₇", "defect": "interstitial Br", "method": "These results are calculated by density functional theory, in the hybrid HSE06 unless a key names another functional. The film is modelled by 6 periodic cells, with no surface, which were chosen from 8 for a low energy and a wide gap. First the learned potential PET-MAD-S 1.6 quenched them from the melt at about 60 K/ps, with springs to keep hot anions from pairing. r²SCAN then aged each by keeping whichever of over 100 local disturbances lowered it, and r²SCAN+rVV10 relaxed it to zero stress. Plain r²SCAN then relaxed its atoms once more. Each site is a random hollow of a cell. The film only relaxes about the defect, and isn't melted or annealed with it, so an impurity that was there during growth may be bonded otherwise. The search can move the defect by a bond or more, and to another place at each charge. Our plane-wave PAW DFT code relaxed each charge at fixed volume and spin, first in r²SCAN (500 eV) from distorted starts and from the neighbouring charges' structures, and then in HSE06 (450 eV) from the best of those, at Γ. Spin–orbit coupling and zero-point motion are left out. Charged cells have Kumagai and Oba's correction, and vertical levels that of Gake et al., both in our own code, with the film's dielectric constants from perturbation theory in r²SCAN, at Γ in one to three of its cells.", "known_error": "In our tests, mostly on vacancies, H and main-group guests in oxides and nitrides, a site's thermodynamic level in HSE06 moved by 0.05 eV in VASP at the same structures (root mean square), by 0.2 in a cell four times as large, and by 0.2 with 60% more starts, which moved a mean of six sites by 0.1. Most hardly moved, and a few by 1 eV or more. Those starts moved HSE06's vertical levels by 0.4 eV, and formation energies in both HSE06 and r²SCAN by 0.2, apart from two sites in Si₃N₄. Where we compared them, HSE06's gaps of such cells lay from about 1.5 eV under measured ones (SiO₂ and AlN) to about 1 over (Nb₂O₅), so whether a level near an edge is in a real film's gap isn't settled.", "check_against_measurements": "In HSE06, eleven vertical levels in amorphous oxides were 0.9 eV from measured absorption, photoemission and detrapping energies (root mean square), which misses our bar of 0.6, though an absorption also has the attraction that these leave out. The error in a change was 1.2 eV, against 2.1 for predicting none. HSE06's thermodynamic levels in two silicate glasses failed against redox potentials in melts: under 80% of pairs were in order, and changes were worse than predicting none. A melt compensates each charge and these cells don't, and the errors follow the defect's charge, by about 1 eV for each unit.", "definitions": "A level is the Fermi level at which two relaxed charges are equal in energy, whatever barrier lies between them. A vertical level keeps the atoms of its first charge, and has no attraction between electron and hole. Each method's edges are its own highest filled and lowest empty levels of the same cell with nothing added. They can be tail states, and they and the film's own traps can lie on the miscoordinated atoms that a fast quench leaves. U is the level at which a charge gains an electron less that at which it loses one. It is given only at sites where every carrier is on or beside the defect, so its mean needn't be the difference of the mean levels. A carrier counts as spread if under about half of it lies in a sphere of 15 atoms' volume. So small a cell can't hold a shallow, hydrogen-like state. A state with no unpaired electron is spin-restricted. Each method has its own state of each charge, which is the lowest that it found, except that one with a spread carrier has to be 0.7 eV lower to count, and one with a carrier trapped elsewhere 0.5 eV. Charges that weren't tried can be lower, as the film itself can trap further carriers. A bond is any contact within 0.45 Å of the covalent radii's sum that no third atom bridges at over 80°. Formation energies have the Fermi level at the method's own valence edge, and exchange atoms with solid Br₂. They leave out what the glass itself gained, where undoing the defect shows a gain. An atom's spin or share is that in its Voronoi cell.", "charges_tried": ["+1", "0", "−1"], "site": "6 of 6", "place_angstrom": [3.96, 1.06, 0.78], "the_host_cells_atoms_by_number_of_bonds_in_r2scan": {"Al": {"4": 12, "5": 7, "6": 1}, "O": {"2": 2, "3": 62, "4": 5, "5": 1}, "Zr": {"5": 2, "6": 11, "7": 6, "8": 1}}, "structure_before_relaxing_made_from_the_r2scan_host": {"lattice_angstrom": [[11.048, -0.117, -0.36], [-0.117, 11.041, 0.111], [-0.36, 0.111, 11.042]], "positions_angstrom": {"Al1": [9.02, 8.22, 4.74], "Al2": [2.65, 10.62, 2.35], "Al3": [5.67, 11.03, 6.75], "Al4": [3.94, 6.44, 6.28], "Al5": [9.62, 8.71, 8.34], "Al6": [8.91, 4.61, 0.63], "Al7": [7.13, 10.67, 3.68], "Al8": [0.46, 10.47, 6.82], "Al9": [2.37, 8.99, 0.42], "Al10": [9.7, 0.18, 9.19], "Al11": [9.42, 9.19, 0.56], "Al12": [5.94, 4.72, 7.82], "Al13": [8.61, 5.56, 3.72], "Al14": [2.95, 0.6, 6.79], "Al15": [5.96, 3.73, -0.02], "Al16": [3.17, 3.67, 6.39], "Al17": [4.29, 1.49, 4.34], "Al18": [1.43, 1.29, 10.84], "Al19": [8.94, 4.15, 6.28], "Al20": [6.25, 3.6, 3.49], "O21": [9.26, 1.82, 7.86], "O22": [4.35, 4.64, -0.03], "O23": [7.74, 8.59, 0.64], "O24": [0.22, 1.42, 3.34], "O25": [2.82, 5.28, 5.41], "O26": [0.23, 1.05, 9.61], "O27": [1.49, 5.88, 9.6], "O28": [1.78, 10.68, 0.77], "O29": [10.72, 8.59, 4.51], "O30": [8.55, 9.6, 3.78], "O31": [1.68, 7.55, 1.0], "O32": [3.62, 2.22, 7.44], "O33": [5.72, 3.59, 1.79], "O34": [7.41, 3.96, 7.15], "O35": [0.45, 3.9, 3.93], "O36": [10.13, 4.37, 7.55], "O37": [9.65, 5.37, 5.15], "O38": [1.59, 2.4, 1.07], "O39": [5.91, 9.32, 3.54], "O40": [2.02, 10.0, 6.14], "O41": [4.87, 10.57, 10.47], "O42": [3.09, 2.7, 4.82], "O43": [5.23, 8.0, 10.44], "O44": [5.68, 3.58, 9.15], "O45": [5.26, 7.21, 1.98], "O46": [4.41, 4.82, 7.06], "O47": [6.75, -0.06, 1.81], "O48": [1.39, 3.78, 6.79], "O49": [5.86, 2.08, 4.12], "O50": [8.96, 2.95, 1.48], "O51": [6.36, 1.15, 7.88], "O52": [6.65, 2.02, -0.24], "O53": [7.15, 5.06, 0.29], "O54": [8.7, 8.13, 6.46], "O55": [7.9, 3.97, 3.88], "O56": [1.0, 6.65, 3.8], "O57": [8.74, 3.92, 9.99], "O58": [5.43, 5.19, 3.74], "O59": [5.74, 6.82, 6.0], "O60": [4.36, 0.34, 5.65], "O61": [9.51, 10.76, 1.37], "O62": [3.49, 7.51, 7.73], "O63": [1.48, 9.86, 3.4], "O64": [1.16, 7.09, 6.46], "O65": [2.97, 2.02, 10.27], "O66": [9.52, 2.61, 5.52], "O67": [2.39, 8.85, 9.79], "O68": [6.97, 10.97, 5.52], "O69": [7.81, 7.06, 4.05], "O70": [10.34, 8.38, 1.8], "O71": [2.74, 4.47, 2.14], "O72": [0.64, 3.54, 9.71], "O73": [1.23, 1.02, 7.15], "O74": [7.97, 8.18, 8.98], "O75": [3.69, 7.66, 4.8], "O76": [0.21, 9.27, 8.04], "O77": [6.46, 6.23, 8.55], "O78": [0.48, 5.0, 0.7], "O79": [8.52, 1.05, 3.35], "O80": [5.72, 9.39, 7.47], "O81": [10.39, -0.08, 5.23], "O82": [10.4, 7.07, 8.55], "O83": [3.71, 9.41, 1.6], "O84": [3.69, 10.89, 8.27], "O85": [8.41, 0.96, 10.11], "O86": [9.07, 6.34, 10.84], "O87": [3.33, 1.05, 2.92], "O88": [9.8, 9.58, 10.03], "O89": [9.45, 5.4, 2.22], "O90": [9.04, 10.43, 7.76], "Zr91": [1.86, 2.72, 3.06], "Zr92": [5.63, 7.43, 3.99], "Zr93": [5.73, 9.27, 1.1], "Zr94": [1.75, 8.39, 4.85], "Zr95": [8.14, 1.14, 1.0], "Zr96": [4.26, 9.05, 9.01], "Zr97": [6.95, 7.81, 7.28], "Zr98": [9.71, 2.69, 3.41], "Zr99": [2.29, 4.18, 0.01], "Zr100": [0.23, 2.64, 8.04], "Zr101": [0.19, 6.7, 1.95], "Zr102": [4.57, 1.44, 9.24], "Zr103": [10.38, 5.26, 9.42], "Zr104": [4.54, 5.3, 1.92], "Zr105": [7.62, 2.53, 8.98], "Zr106": [0.82, 5.32, 5.46], "Zr107": [10.43, 10.3, 3.2], "Zr108": [8.82, 0.69, 6.12], "Zr109": [1.4, 7.54, 8.45], "Zr110": [7.1, 7.05, 10.41], "Br111": [3.96, 1.06, 0.78]}}, "gap_in_hse06_ev": 5.43, "gap_in_r2scan_ev": 4.22, "levels": [{"charges": "+1/0", "above_valence_edge_in_hse06_ev": 2.12, "below_conduction_edge_in_hse06_ev": 3.31, "above_valence_edge_in_r2scan_ev": 1.2}, {"charges": "0/−1", "above_valence_edge_in_hse06_ev": 1.82, "below_conduction_edge_in_hse06_ev": 3.61, "above_valence_edge_in_r2scan_ev": 1.04}, {"charges": "+1/−1", "above_valence_edge_in_hse06_ev": 1.97, "below_conduction_edge_in_hse06_ev": 3.46, "above_valence_edge_in_r2scan_ev": 1.12}], "vertical_levels": [{"from_charge": "+1", "to_charge": "0", "above_valence_edge_in_hse06_ev": 4.72, "below_conduction_edge_in_hse06_ev": 0.71}, {"from_charge": "0", "to_charge": "+1", "above_valence_edge_in_hse06_ev": -0.03, "below_conduction_edge_in_hse06_ev": 5.47, "notes_on_hse06": ["Here it lies within the valence band."]}, {"from_charge": "0", "to_charge": "−1", "above_valence_edge_in_hse06_ev": 3.71, "below_conduction_edge_in_hse06_ev": 1.73}, {"from_charge": "−1", "to_charge": "0", "above_valence_edge_in_hse06_ev": 0.39, "below_conduction_edge_in_hse06_ev": 5.05}], "u_by_charge_in_hse06_ev": {"0": -0.29}, "states_in_hse06": [{"charge": "+1", "unpaired_electrons": 0, "carriers": "on or beside the defect", "lowest_of_the_charges_tried_at_fermi_levels": "below 1.97 eV", "formation_energy_in_r2scan_ev": 1.28, "correction_included_in_hse06_ev": 0.33, "bonds_of_the_added_Br": "O at 1.83, Al at 2.67 Å", "new_bonds_between_anions": ["O65–Br111 at 1.83 Å"], "other_minima": [{"uncorrected_energy_over_this_in_hse06_ev": 0.95, "unpaired_electrons": 2}], "unpaired_electrons_tried_in_either_method": [0, 2], "starts": {"HSE06": 2, "r²SCAN": 23}, "largest_force_ev_per_angstrom": 0.048, "relaxed_positions_of_atoms_that_moved_over_0.15_angstrom": {"Al18": [1.19, 1.2, 10.97], "O28": [1.63, 10.6, 0.89], "O41": [5.0, 10.56, 10.36], "O50": [9.12, 2.98, 1.49], "O52": [7.01, 2.26, -0.18], "O65": [2.88, 1.39, 10.26], "O72": [0.88, 3.52, 9.69], "O87": [3.21, 1.0, 3.03], "Zr99": [2.22, 4.36, 0.07], "Zr102": [4.72, 1.35, 9.04], "Br111": [4.33, 1.84, 0.58]}}, {"charge": "0", "unpaired_electrons": 1, "carriers": "on or beside the defect", "formation_energy_in_r2scan_ev": 2.49, "bonds_of_the_added_Br": "Zr at 2.74, Al at 2.75 Å", "atoms_with_most_spin": [{"atom": "O65", "spin": 0.48, "from_the_added_atom_angstrom": 2.3, "bonds": "Al at 1.82, Zr at 2.16, Zr at 2.61 Å"}, {"atom": "Br111", "spin": 0.46}], "unpaired_electrons_tried_in_either_method": [1], "starts": {"HSE06": 1, "r²SCAN": 15}, "largest_force_ev_per_angstrom": 0.019, "relaxed_positions_of_atoms_that_moved_over_0.15_angstrom": {"O33": [5.84, 3.83, 1.83], "O41": [4.98, 10.5, 10.36], "O50": [9.11, 2.98, 1.51], "O52": [7.04, 2.28, -0.13], "O65": [2.69, 2.05, 9.99], "O87": [3.16, 0.97, 3.11], "Br111": [4.47, 1.62, 0.74]}}, {"charge": "−1", "unpaired_electrons": 0, "lowest_of_the_charges_tried_at_fermi_levels": "above 1.97 eV", "formation_energy_in_r2scan_ev": 3.53, "correction_included_in_hse06_ev": -0.12, "bonds_of_the_added_Br": "Zr at 2.69, Al at 2.77, Al at 2.80 Å", "unpaired_electrons_tried_in_either_method": [0], "starts": {"HSE06": 1, "r²SCAN": 10}, "largest_force_ev_per_angstrom": 0.034, "relaxed_positions_of_atoms_that_moved_over_0.15_angstrom": {"O32": [3.64, 2.22, 7.23], "O33": [5.74, 3.78, 1.82], "O36": [10.28, 4.39, 7.47], "O41": [5.03, 10.35, 10.42], "O42": [3.13, 2.81, 4.72], "O50": [9.12, 2.96, 1.46], "O52": [7.06, 2.31, -0.13], "O65": [2.39, 2.32, 9.58], "O72": [0.31, 3.59, 9.91], "O87": [3.14, 0.97, 3.1], "Zr100": [0.41, 2.63, 8.22], "Zr102": [4.36, 1.66, 8.99], "Zr106": [0.74, 5.28, 5.61], "Br111": [4.45, 1.5, 0.62]}}]}